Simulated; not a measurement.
{"formula": "Ta2VB6", "space_group": "P6/mmm", "property": "plasma frequency and Fermi velocity", "method": {"name": "r²SCAN", "program": "The DFT code and BoltzTraP2 26.3.1", "known_error": "In our tests on 28 metals, its plasma frequencies missed the measured ones by 13% in the median and were mostly too high, most of all in the magnets Fe and FeSn, at 1.7 and 2.6 times the measured."}, "notes": ["BoltzTraP2 interpolated the bands from 220 irreducible k-points. The sums over the Fermi surface are at 300 K, without spin–orbit coupling. The plasma frequency is Drude's, unscreened. All electrons are taken to have one mean free path λ, which isn't calculated. Correlations that make electrons heavier are left out.", "These are the figures of the magnetic order that is given, and can change much with that order.", "The remaining notes are on the crystal's structure and ground state.", "r²SCAN can give a metal moments that are too large, or that the real one lacks, and can choose the wrong order."], "caution": "The crystal's structure or ground state is in some doubt; see the notes after the results.", "values": {"plasma_frequency_eV": 6.14, "rms_fermi_velocity_1e5_m_per_s": 6.6, "resistivity_times_mean_free_path_1e-16_ohm_m2": 9.53, "lowest_plasma_frequency_eV": 5.71, "highest_plasma_frequency_eV": 6.34, "resistivity_times_mean_free_path_along_best_axis_1e-16_ohm_m2": 8.91, "resistivity_times_mean_free_path_along_worst_axis_1e-16_ohm_m2": 11.1, "spin_polarisation_of_current_percent": -35}, "structure": {"cell": {"a": 5.281, "c": 3.276}, "sites": [["Ta", "2c", "1/3", "2/3", 0], ["V", "1a", 0, 0, 0], ["B", "6k", 0.3292, 0, 0.5]], "relaxed_in": "r²SCAN", "starting_structure": "a calculated one from the Alexandria database"}, "ground_state": {"method": "r²SCAN", "program": "dft", "energy_above_hull_meV_per_atom": 43, "magnetic_order": "ferromagnetic", "kind_of_order_is_decided_in_this_method": false}, "notes_on_the_results": {"notes": ["The plasma frequency is 6.34 eV in the ab plane and 5.71 along c, with a root mean square of 6.14.", "The resistivity times λ is 8.91 × 10⁻¹⁶ Ω m² in the ab plane and 11.1 along c, with a harmonic mean of 9.53.", "The mean plasma frequency is 3.50 eV for the majority spin and 5.04 eV for the minority spin, which add in squares. In these sums the two spins have 0.17 and 0.12 states per eV and atom, with root-mean-square velocities of 4.86 and 8.58 × 10⁵ m/s. With one relaxation time, the current's spin polarisation is 35%, in favour of the minority spin.", "The remaining notes are on the crystal's structure and ground state.", "The magnetic order is undecided, since the lowest states are too close to rank with confidence."]}, "run_times": {"this_property": ["r²SCAN single point with band energies, 3 runs (9 atoms, 1,500 k-points, spin-polarised): from 7 s (bands at 320 k-points) to 11 s (bands at 220 k-points) on 16 vCPUs, summing to 29 s.", "BoltzTraP2, band interpolation and Boltzmann transport, 2 runs (9 atoms, 9 bands): 18 s (220 irreducible k-points) and 23 s (96 irreducible k-points) on 4 vCPUs (AMD EPYC).", "Together these used 10 vCPU-minutes."]}}